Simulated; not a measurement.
{"formula": "SnO", "space_group": "Pmn2_1", "property": "point defect", "of": {"defect": "S on O's site"}, "method": {"name": "r²SCAN+rVV10 supercell at one k-point, searched from several starting structures in PBEsol, relaxed in VASP, given its energies by single points in our DFT code, corrected for its size, and set against HSE06's band edges", "program": "VASP 6.6.1 for the supercells' structures, with our DFT code for their energies, our DFT code for the band edges and the permittivity, and pydefect 0.10.1 for the correction", "known_error": "This sort of defect wasn't checked systematically, but donors' levels deeper than 0.1 eV were 0.4 eV from measured ones on average, and anion vacancies' 0.6 eV; formation energies were 0.5 eV off for Schottky and Frenkel pairs, nearly all in halides, and a like calculation of neutral oxygen vacancies was 0.8 eV off. All those tests but the oxygen vacancies' had VASP's energies for the supercells, and not our DFT code's. The cells weren't relaxed again in our DFT code, which would usually change the energies only slightly."}, "notes": ["Charges from +2 to −2 were calculated, in a supercell of 48 atoms whose images lie 9.9 Å apart. There, at one mean-value k-point, away from Γ, VASP relaxed 15 defect structures with PBEsol, and then, with r²SCAN+rVV10, the best at each charge that the defect held. A relaxation stops, often at its first step in the second functional, once it is predicted to gain under 4 meV more in the first or 8 meV in the second, and that gain is counted. One that runs out of steps may have up to 50 meV left. The size correction (after Kumagai and Oba) uses a static permittivity of 9.5 to 13.9 by axis.", "The remaining notes are on the crystal's structure and ground state.", "A real form can lie above another if it is made at high pressure or temperature. DFT can also misrank two forms, as r²SCAN puts rutile above anatase, and hcp Co above bcc.", "The gap in r²SCAN+rVV10 is typically 20 to 30% too narrow, by our tests."], "caution": "Some of these results are doubtful; see the notes after them.", "values": {"host_band_gap_eV": 2.08, "stable_charges": [0], "transition_levels": [], "formation_energy_with_fermi_level_at_valence_band_top_eV": {"+2": null, "+1": 0.75, "0": 0.47}, "formation_energy_with_fermi_level_in_mid_gap_eV": 0.47, "growth_for_these_energies": {"favours_the_defect": "most", "chemical_potentials_from_elements_at_0_K_eV": {"S": -1.04, "O": -2.93}, "in_equilibrium_with": ["the phases into which the crystal would decompose, in its place", "elemental Sn", "solid SnO₂ from the Materials Project", "solid SnS from the Materials Project"]}}, "structure": {"cell": {"a": 3.303, "b": 5.757, "c": 4.001}, "sites": [["Sn", "2a", 0, 0.2295, 0], ["O", "2a", 0, 0.8936, 0.2156]], "relaxed_in": "r²SCAN+rVV10", "starting_structure": "a calculated one from the Materials Project"}, "ground_state": {"method": "r²SCAN+rVV10", "program": "our DFT code", "energy_above_hull_meV_per_atom": 130, "magnetic_order": "none"}, "notes_on_the_results": {"notes": ["Aligned by the mean electrostatic potential, HSE06's valence-band top lies 0.27 eV below r²SCAN+rVV10's, and its conduction-band bottom 0.16 eV above r²SCAN+rVV10's, whose gap is 1.65 eV with the supercell's settings. These values leave out spin–orbit coupling, which narrows the ground state's gap by 0.08 eV. Unless it is said below, a deep level stays put while those edges move, so its depth changes by that edge's shift.", "The formation energies and levels are from single points in our DFT code with r²SCAN+rVV10, at the same k-point, on the structures that VASP relaxed: the perfect cell's and the defect's at charges of +2, +1 and 0. The elements' energies are our DFT code's too, as the chemical potentials are. The structures, the spins and the orbitals that decide which states count are VASP's. So are r²SCAN's own gap and band edges above.", "The defect is neutral at every Fermi level, with no level in the gap. No positive state was found to be stable in the gap (though the crossing (+1/0) lies only 0.27 eV inside the valence band).", "At a charge of 0, it has 3 Sn at 2.52 to 2.58 Å and 2 O at 3.00 Å, where O had 3 Sn at 2.12 Å and 2 O at 2.87 Å, and lies 0.4 Å off the site.", "These energies put the crystal 130 meV per atom above its competing phases of other formulas, so it is taken as level with them, which narrows the chemical potentials' range or fixes them.", "O₂ is taken as no richer than at 1000 K and 1 bar, and all else is at 0 K. No growth is in equilibrium with so unstable a crystal. Its own atoms' chemical potentials are on average 0.13 eV higher than those that are used, and one element's may be many times that, which would shift the formation energies, but not the levels. The supercell's shape and volume were held, and the strain around this S reaches its images, so the formation energies may be too high or too low.", "At a charge of +2 and +1, where it isn't stable, the last carriers may be the band's own, which only so small a cell holds near the defect. An electron that might trap itself beside it wasn't sought. Only the nearest neighbours are listed, so longer bonds may be left out.", "With two or more holes, this defect may have a lower structure than the search found, since the atoms around it can then bond or move in more ways than were tried. So the values that this is likeliest to change aren't given, and the others are for the structures that were found.", "The remaining notes are on the crystal's structure and ground state.", "Another structure of this formula, a measured one (COD 1100021) in space group P4/nmm, lies 91 meV per atom below the crystal."]}, "run_times": {"this_property": ["Our DFT code, r²SCAN single point, 2 runs (4 atoms): 3 s (120 k-points) and 7 s (490 k-points) on 4 vCPUs (Intel Xeon 6975P-C).", "Our DFT code, r²SCAN single point with band energies, 3 runs (4 atoms, 120 k-points): from 3 s (bands at 20 k-points) to 8 s (bands at 151 k-points) on 4 vCPUs, summing to 15 s.", "Our DFT code, HSE06 single point with band energies (4 atoms, 120 k-points, bands at 5 k-points): 32 s on 16 vCPUs (AMD EPYC).", "Our DFT code, r²SCAN single point with band energies (4 atoms, 315 k-points, bands at 4 k-points): 5 s on 4 vCPUs (AMD EPYC).", "Our DFT code, r²SCAN DFPT Γ-point phonons, permittivity and Born charges with their ground state (4 atoms, 180 k-points, further k-points of its own for the field's response): 30 s on 4 vCPUs (Intel Xeon 6975P-C).", "pydefect, finite-size charge corrections, 14 runs: 1 to 3 s each on 4 vCPUs, summing to 35 s.", "Our DFT code, r²SCAN+rVV10 single point, 4 runs (48 atoms, 1 k-point): from 21 s to 74 s (spin-polarised, charged cell) on 4 vCPUs (Intel Xeon), summing to 2.7 min.", "Our DFT code, r²SCAN+rVV10 single point with band energies (4 atoms, 315 k-points, bands at 4 k-points): 9 s on 4 vCPUs (Intel Xeon).", "Its runs, timed or not, include those on the perfect crystal, and any on an element, but not those behind its hull of competing phases."]}}